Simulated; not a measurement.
{"material": "amorphous SiO₂/largely crystalline HfO₂ with an oxide layer of 75% Sr and 25% Al", "family": "dipole layers between amorphous silica and largely crystalline hafnia", "design": {"dopant": "Al", "codopant": "Sr", "share": 75}, "added_cations_1e14_per_cm2": {"Al": 1.81, "Sr": 5.44}, "method": "Learned potentials made this structure. NEP89 quenched the two films, and PET-MAD relaxed them, and then, with every mass set to 25 u, melted the middle of the stack at 5000 K, held it at 3200 K for 4.5 ps, cooled it to 1400 K in 9 ps and then to 100 K, and relaxed it. r²SCAN at 500 eV (PAW, Γ point, dipole correction) then relaxed it for up to 12 steps, towards 0.12 eV/Å. Atoms tagged 0 stayed where the potentials put them, and those tagged 2 moved as one body. The undoped stacks' and crystalline oxides' values were calculated beforehand in the DFT code, with the same PAW files. A threshold shift is the vacuum step of a blank, which is the same stack with a layer of HfO₂, less this stack's.", "check_against_measurements": "This method missed its check: for six elements, differences between mean shifts were 0.32 V off, where 0.25 was allowed and predicting no change gives 0.44. That supports a large change's direction, and not its size. The other quantities are unchecked. Measured with Al alone, in other stacks: +40 mV for each 10¹⁴/cm² (Suarez-Segovia et al., IEEE Electron Device Letters), and +0.12 V for 0.56 nm of its oxide (Zheng et al., IEEE Transactions on Electron Devices, 2022). Measured with Sr alone, in other stacks: the most negative of five caps of unknown dose (Kirsch et al., Applied Physics Letters, 2008), whose shifts were 0.25 to 0.6 V in size (Sivasubramani et al., VLSI Symposium 2007).", "limits": "There is no silicon channel, gate metal or fixed charge, and the layer was put at the interface by hand. The potentials have no explicit long-range electrostatics. PET-MAD's energies favour large dipoles more than r²SCAN's do, so it probably exaggerates differences between layers. The slab's free faces can set its gap. The melt's height is fixed by an assumed volume for each oxide, which the added thickness mostly repeats.", "note": "This is one small glass. Its step scatters from glass to glass by 0.6 to 1.2 V, depending on the layer, so only the mean of many is a prediction. A state's shares are as the DFT code divides it among the atoms, and another division would give other shares.", "zero_of_the_shifts": "The blank only adds HfO₂ to HfO₂, which should shift nothing, yet its vacuum step lies 0.26 ± 0.05 V from that of the stack with no layer, for an unknown cause. So the zero of these shifts is unsure by about that much, and those from the blank were mostly more negative than the measured ones.", "threshold_shift_of_all_cells_V": {"mean": -0.864, "standard_error": 0.083, "cells": 128, "mean_from_the_stack_with_no_layer": -0.599}, "r2SCAN": {"vacuum_step_hafnia_less_silica_eV": 0.016, "slab_gap_eV": 3.578, "highest_filled_state_shares": {"O": 0.93, "Si": 0.07, "Hf": 0.0, "Al": 0.0, "Sr": 0.0}, "lowest_empty_state_shares": {"O": 0.66, "Si": 0.23, "Hf": 0.0, "Al": 0.0, "Sr": 0.11}, "threshold_shift_V": -1.54, "largest_force_left_eV_per_angstrom": 0.049, "dopants": {"Al": {"effective_coordination_number": 4.35, "oxygen_bond_angstrom": 1.82, "share_of_its_oxygens_on_Si": 0.33, "share_of_its_oxygens_on_Hf": 0.67}, "Sr": {"effective_coordination_number": 5.61, "oxygen_bond_angstrom": 2.589, "share_of_its_oxygens_on_Si": 0.63, "share_of_its_oxygens_on_Hf": 0.44}}, "Si_O_Si_bridges": 41, "oxygens_on_one_Si": 14, "O_O_bonds": 0}, "structure_from_the_learned_potentials": {"cell_angstrom": [10.5, 10.5, 29.0], "elements": "O Si Si O O O Si O O O O Si O Si Si O Si Si O O O Si Si O O O O O O O O O Si O O O Si Si O O O Si O O O O Si O Si O Si O O O O Si O O Si Si O O Si Si O O Si O Si O O O Hf O O Hf O O Hf O O O Hf Hf Hf O O Hf O O Hf O O Hf O O O Hf O O O O O O Hf Hf O O O O O O O O O O O Hf Hf O O O O O O Hf Hf O O Hf O O Hf Hf Hf O O O O Hf O Hf Hf Hf Al O O Sr O Sr O O O Sr Sr O Al O Sr Sr O", "tags": "11011110011110101111101110110111100101000000001100000110011111001001000012212211222112212211122211111112211121121222122111212212221122222111122111111111111111111", "positions_angstrom": [[0.606, 2.03, 9.781], [2.35, 8.47, 9.483], [0.545, 3.571, 9.096], [2.41, 5.827, 17.519], [0.173, 4.578, 10.305], [7.176, 2.649, 12.378], [3.734, 1.341, 12.0], [4.433, 6.752, 5.509], [5.133, 9.379, 6.004], [0.059, 10.262, 10.757], [4.868, 5.556, 9.738], [9.696, 5.665, 11.046], [1.807, 6.909, 13.838], [8.955, 9.348, 7.145], [9.155, 8.19, 15.452], [5.259, 4.156, 5.564], [1.231, 9.857, 11.774], [0.464, 7.494, 13.272], [2.309, 0.507, 12.099], [3.028, 1.584, 8.212], [8.716, 4.86, 12.056], [8.358, 6.497, 8.399], [5.864, 9.968, 13.299], [6.269, 4.959, 13.113], [2.325, 3.318, 17.407], [4.256, 7.725, 7.946], [8.864, 6.541, 9.935], [3.63, 4.609, 15.327], [6.817, 6.023, 8.322], [4.498, 1.053, 10.539], [0.65, 9.161, 13.119], [7.122, 0.02, 12.332], [3.976, 0.654, 8.978], [9.848, 2.943, 8.121], [9.446, 10.3, 8.359], [6.108, 9.801, 14.872], [4.066, 5.213, 5.943], [2.353, 4.614, 16.325], [5.896, 3.523, 7.975], [5.955, 1.586, 6.049], [10.474, 4.151, 5.832], [6.244, 3.152, 6.429], [1.408, 8.662, 8.182], [2.59, 8.597, 5.941], [10.284, 9.016, 6.22], [8.441, 7.936, 7.719], [7.167, 4.25, 12.003], [9.188, 1.334, 13.38], [6.064, 0.06, 6.663], [7.864, 3.404, 6.242], [1.165, 8.214, 6.649], [2.559, 4.74, 5.495], [1.379, 4.453, 7.998], [8.6, 1.286, 10.58], [4.736, 0.648, 13.118], [1.242, 4.994, 6.446], [0.971, 6.608, 6.478], [2.621, 6.843, 9.567], [8.135, 1.33, 12.188], [9.935, 0.809, 9.708], [5.487, 8.584, 12.579], [6.902, 4.248, 10.366], [9.262, 3.897, 6.907], [3.867, 6.323, 8.736], [3.543, 9.58, 9.413], [5.434, 0.229, 8.163], [4.122, 8.143, 6.348], [1.87, 8.61, 10.994], [6.134, 4.733, 9.036], [9.126, 5.378, 7.549], [7.634, 10.082, 6.506], [3.843, 5.244, 7.542], [3.94, 1.961, 17.942], [5.634, 7.578, 21.688], [5.633, 10.302, 21.495], [0.314, 2.014, 17.899], [9.134, 7.578, 21.687], [7.386, 5.092, 23.45], [0.24, 7.516, 18.214], [7.373, 3.647, 19.399], [9.136, 10.301, 21.495], [0.383, 2.651, 23.5], [9.134, 3.799, 23.076], [9.185, 4.671, 19.347], [7.419, 2.154, 17.879], [3.883, 5.092, 23.45], [9.132, 2.327, 21.687], [3.948, 7.54, 17.967], [3.883, 7.9, 23.502], [7.383, 2.65, 23.505], [9.076, 10.064, 19.456], [0.352, 0.937, 19.82], [2.044, 8.451, 17.971], [9.135, 9.048, 23.078], [0.384, 7.9, 23.501], [0.384, 10.343, 23.452], [5.807, 8.713, 17.714], [2.228, 4.748, 19.377], [9.17, 3.396, 17.666], [7.818, 7.346, 15.967], [7.353, 6.146, 19.806], [9.04, 8.614, 18.019], [0.331, 8.92, 19.714], [0.383, 5.093, 23.45], [2.134, 3.798, 23.076], [7.387, 7.41, 18.166], [3.834, 6.189, 19.771], [2.047, 0.766, 17.908], [7.384, 10.341, 23.452], [5.814, 0.662, 17.74], [7.698, 2.036, 15.805], [9.135, 5.052, 21.492], [3.877, 3.606, 19.48], [2.134, 10.301, 21.495], [5.634, 5.052, 21.494], [5.634, 2.327, 21.689], [7.344, 0.948, 19.829], [5.634, 3.799, 23.077], [7.383, 6.463, 21.976], [5.613, 6.154, 17.776], [9.078, 0.859, 17.939], [0.491, 6.146, 19.78], [2.134, 2.326, 21.687], [7.34, 8.841, 19.745], [3.884, 2.651, 23.503], [3.883, 1.212, 21.978], [5.612, 4.734, 19.261], [7.384, 7.9, 23.504], [2.133, 5.052, 21.493], [2.134, 9.048, 23.077], [0.513, 3.623, 19.351], [3.955, 8.911, 19.477], [0.383, 6.462, 21.976], [5.635, 9.048, 23.078], [0.382, 1.212, 21.977], [2.133, 7.578, 21.685], [3.884, 10.342, 23.453], [3.978, 8.535, 16.126], [3.95, 0.926, 19.742], [2.099, 9.969, 19.432], [0.09, 7.855, 16.196], [7.383, 1.212, 21.978], [3.883, 6.463, 21.976], [5.729, 10.014, 19.438], [9.091, 1.029, 15.173], [3.563, 2.832, 12.493], [9.146, 6.049, 17.901], [2.152, 4.639, 13.26], [0.146, 6.641, 11.876], [5.322, 2.786, 14.618], [9.506, 7.354, 14.032], [9.002, 9.765, 15.264], [5.577, 3.24, 17.615], [9.176, 4.898, 15.687], [5.514, 7.015, 14.575], [0.143, 1.481, 15.941], [5.125, 9.986, 16.345], [4.021, 0.94, 16.113], [6.032, 9.282, 10.326], [1.788, 9.854, 15.708], [0.985, 4.579, 15.492]]}, "structure_after_r2SCAN": {"cell_angstrom": [10.5, 10.5, 29.0], "elements": "O Si Si O O O Si O O O O Si O Si Si O Si Si O O O Si Si O O O O O O O O O Si O O O Si Si O O O Si O O O O Si O Si O Si O O O O Si O O Si Si O O Si Si O O Si O Si O O O Hf O O Hf O O Hf O O O Hf Hf Hf O O Hf O O Hf O O Hf O O O Hf O O O O O O Hf Hf O O O O O O O O O O O Hf Hf O O O O O O Hf Hf O O Hf O O Hf Hf Hf O O O O Hf O Hf Hf Hf Al O O Sr O Sr O O O Sr Sr O Al O Sr Sr O", "tags": "11011110011110101111101110110111100101000000001100000110011111001001000012212211222112212211122211111112211121121222122111212212221122222111122111111111111111111", "positions_angstrom": [[0.711, 2.02, 9.69], [2.356, 8.495, 9.477], [0.545, 3.571, 9.096], [2.289, 5.85, 17.04], [0.179, 4.548, 10.302], [7.159, 2.648, 12.229], [3.627, 1.448, 11.759], [4.433, 6.752, 5.509], [5.133, 9.379, 6.004], [-0.06, 10.319, 10.697], [4.865, 5.541, 9.735], [9.74, 5.673, 11.03], [1.92, 7.104, 13.658], [8.955, 9.348, 7.145], [9.086, 8.203, 15.056], [5.259, 4.156, 5.564], [1.142, 9.967, 11.689], [0.515, 7.562, 13.13], [2.2, 0.639, 11.966], [2.916, 1.183, 7.742], [8.764, 4.865, 12.047], [8.358, 6.497, 8.399], [5.833, 9.967, 12.874], [6.296, 4.966, 12.991], [2.338, 3.337, 16.862], [4.256, 7.725, 7.946], [8.888, 6.543, 9.925], [3.645, 4.77, 14.903], [6.817, 6.023, 8.322], [4.179, 1.36, 10.218], [0.596, 9.244, 13.02], [7.088, 0.031, 11.901], [3.869, 0.607, 8.79], [9.848, 2.943, 8.121], [9.446, 10.3, 8.359], [6.113, 9.81, 14.43], [4.066, 5.213, 5.943], [2.323, 4.662, 15.829], [5.896, 3.523, 7.975], [5.955, 1.586, 6.049], [10.474, 4.151, 5.832], [6.244, 3.152, 6.429], [1.408, 8.662, 8.182], [2.59, 8.597, 5.941], [10.284, 9.016, 6.22], [8.441, 7.936, 7.719], [7.22, 4.249, 11.926], [9.221, 1.283, 13.006], [6.064, 0.06, 6.663], [7.864, 3.404, 6.242], [1.165, 8.214, 6.649], [2.559, 4.74, 5.495], [1.379, 4.453, 7.998], [8.6, 1.484, 10.319], [4.701, 0.629, 12.691], [1.242, 4.994, 6.446], [0.971, 6.608, 6.478], [2.65, 6.866, 9.596], [8.102, 1.343, 11.894], [9.947, 0.878, 9.6], [5.481, 8.561, 12.178], [6.997, 4.29, 10.297], [9.262, 3.897, 6.907], [3.867, 6.323, 8.736], [3.588, 9.558, 9.426], [5.434, 0.229, 8.163], [4.122, 8.143, 6.348], [1.796, 8.706, 10.936], [6.134, 4.733, 9.036], [9.126, 5.378, 7.549], [7.634, 10.082, 6.506], [3.843, 5.244, 7.542], [3.923, 1.937, 17.461], [5.646, 7.506, 21.16], [5.645, 10.229, 20.966], [0.304, 1.966, 17.41], [9.146, 7.505, 21.158], [7.398, 5.019, 22.921], [0.273, 7.461, 17.691], [7.369, 3.604, 18.874], [9.148, 10.228, 20.967], [0.395, 2.578, 22.971], [9.146, 3.726, 22.548], [9.196, 4.634, 18.823], [7.42, 2.116, 17.398], [3.895, 5.02, 22.922], [9.144, 2.255, 21.158], [3.941, 7.524, 17.493], [3.895, 7.828, 22.973], [7.395, 2.578, 22.977], [9.085, 9.996, 18.931], [0.354, 0.866, 19.289], [2.06, 8.445, 17.455], [9.147, 8.975, 22.55], [0.396, 7.827, 22.973], [0.396, 10.27, 22.924], [5.816, 8.681, 17.228], [2.215, 4.705, 18.868], [9.186, 3.349, 17.17], [7.774, 7.307, 15.525], [7.367, 6.075, 19.275], [9.046, 8.55, 17.504], [0.341, 8.856, 19.187], [0.395, 5.02, 22.922], [2.146, 3.725, 22.548], [7.389, 7.365, 17.675], [3.841, 6.137, 19.233], [2.074, 0.77, 17.42], [7.396, 10.268, 22.924], [5.801, 0.64, 17.242], [7.704, 2.044, 15.34], [9.147, 4.979, 20.964], [3.874, 3.558, 18.953], [2.146, 10.228, 20.967], [5.646, 4.98, 20.965], [5.646, 2.254, 21.161], [7.352, 0.893, 19.3], [5.646, 3.726, 22.548], [7.395, 6.39, 21.448], [5.607, 6.12, 17.246], [9.074, 0.805, 17.418], [0.49, 6.089, 19.266], [2.146, 2.254, 21.159], [7.351, 8.783, 19.244], [3.896, 2.578, 22.974], [3.895, 1.139, 21.45], [5.609, 4.69, 18.728], [7.396, 7.827, 22.975], [2.145, 4.979, 20.965], [2.146, 8.975, 22.549], [0.529, 3.566, 18.843], [3.963, 8.867, 18.989], [0.395, 6.39, 21.447], [5.647, 8.976, 22.55], [0.394, 1.139, 21.448], [2.145, 7.506, 21.157], [3.896, 10.269, 22.925], [3.99, 8.551, 15.666], [3.966, 0.877, 19.235], [2.098, 9.93, 18.919], [0.084, 7.912, 15.697], [7.395, 1.14, 21.45], [3.895, 6.39, 21.447], [5.745, 9.97, 18.931], [9.082, 0.99, 14.784], [3.564, 2.919, 12.326], [9.179, 5.997, 17.364], [2.263, 4.877, 12.813], [0.314, 6.596, 11.751], [5.274, 2.828, 14.326], [9.459, 7.361, 13.639], [8.851, 9.756, 14.864], [5.574, 3.218, 17.078], [9.145, 4.817, 15.145], [5.467, 6.997, 14.278], [0.166, 1.43, 15.467], [5.131, 9.986, 15.882], [4.021, 0.937, 15.619], [6.109, 9.047, 9.993], [1.876, 9.875, 15.244], [0.99, 4.612, 14.936]]}, "run_times": ["melt and quench of 2 cells with the learned potential PET-MAD, 64 runs (161 atoms): 2,512 to 5,317 s each on 4 vCPUs (AMD EPYC, Intel Xeon).", "r²SCAN relaxation, 128 runs (161 atoms): 124 to 1,238 s each on 16 vCPUs (AMD EPYC, Intel Xeon).", "HSE06 single point, 4 runs (161 atoms): 548 to 778 s each on 16 vCPUs (AMD EPYC, Intel Xeon)."]}